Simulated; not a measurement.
{"formula": "ZnSb2O3Br2", "space_group": "P-1", "property": "relaxed structure and formation energy", "method": {"name": "r²SCAN+rVV10", "program": "our DFT code", "known_error": "On layered crystals in our tests, it missed measured formation enthalpies by 0.08 eV per atom and volumes by 1.9% on average. Its competing phases and elements may have used any of our builds. Put on one zero, their energies agreed within 0.13 meV per atom in nine of ten, but about one magnetic run in fifty ended in another state."}, "notes": ["The values with spin–orbit coupling rest on a further run, with no atom moved. All the others leave it out. In our tests on six compounds, our DFT code and VASP differed by 0.01 eV per atom on average in the coupling's effect on the formation energy.", "The hull is built from a list of measured and predicted phases of these elements, in the same method. Most of those were relaxed by a learned potential and then loosely by DFT, which in a few left the potential's cell as it was.", "A label such as Sb1 counts that element's sites, in the structure's order.", "Our list of phases has no other structure of this formula, so none was compared.", "The gap in r²SCAN+rVV10 is typically 20 to 30% too narrow, by our tests."], "values": {"formation_energy_eV_per_atom": -1.315, "energy_above_hull_meV_per_atom": 0, "cohesive_energy_eV_per_atom": 3.66, "band_gap_eV": 3.11, "gap_is_direct": false, "least_direct_gap_eV": 3.2, "density_g_per_cm3": 5.07, "volume_Å3_per_atom": 21.14, "magnetic_order": "none", "formation_energy_with_spin_orbit_eV_per_atom": -1.305, "band_gap_with_spin_orbit_eV": 3.05, "least_direct_gap_with_spin_orbit_eV": 3.13, "dimensions_of_bonding": 2, "is_polar": false, "nearest_neighbours_Å": {"Zn–O": 1.96, "Sb–O": 2.02, "Zn–Br": 2.43, "Sb–Br": 2.89}, "neighbours": {"Zn": "3 O (1 at 1.96, 1 at 1.97 and 1 at 1.98 Å) and 2 Br at 2.43 and 3.13 Å [distorted ZnO₃Br₂ trigonal bipyramid; 2 more O at 2.98 to 3.03 Å]", "Sb1 and Sb2": "3 O at 2.02 to 2.10 Å, 2 Br (1 at 2.89 to 2.91 and 1 at 3.36 to 3.37 Å) and 1 Sb at 3.23 Å [more Br from 3.67 Å]", "O1, O2 and O3": "1 Zn at 1.96 to 1.98 Å and 2 Sb at 2.02 to 2.10 Å", "Br1": "1 Zn at 2.43 Å and 2 Sb at 3.36 and 3.37 Å", "Br2": "2 Sb at 2.89 and 2.91 Å and 1 Zn at 3.13 Å"}, "shortest_distances_of_other_pairs_Å": {"Zn–Sb": 3.43}, "lowest_mixture_of_other_formulas": [{"formula": "Sb8O11Br2", "space_group": "P-1", "share_of_atoms": 0.656, "formation_energy_eV_per_atom": -1.383, "structure_is_from": "the Materials Project"}, {"formula": "ZnBr2", "space_group": "I4_1/acd", "share_of_atoms": 0.281, "formation_energy_eV_per_atom": -1.011, "structure_is_from": "the Materials Project"}, {"formula": "ZnO", "space_group": "P6_3mc", "share_of_atoms": 0.062, "formation_energy_eV_per_atom": -1.665, "structure_is_from": "the Materials Project"}], "energy_above_that_mixture_meV_per_atom": -19}, "structure": {"cell": {"a": 5.148, "b": 8.174, "c": 8.145, "alpha": 84.11, "beta": 89.7, "gamma": 82.89}, "sites": [["Zn", "2i", 0.0358, 0.4967, 0.2521], ["Sb", "2i", 0.4115, 0.6946, 0.9484], ["Sb", "2i", 0.4134, 0.695, 0.5118], ["O", "2i", 0.2647, 0.6291, 0.7374], ["O", "2i", 0.2783, 0.4808, 0.4413], ["O", "2i", 0.2797, 0.481, 0.0647], ["Br", "2i", 0.1491, 0.2132, 0.7819], ["Br", "2i", 0.2797, 0.1245, 0.2907]], "relaxed_in": "r²SCAN+rVV10", "before_relaxation": {"source": "a calculated one from the Open Quantum Materials Database", "space_group": "P-1", "cell": {"a": 5.281, "b": 7.854, "c": 8.051, "alpha": 88.4, "beta": 82.85, "gamma": 81.98}, "sites": [["Zn", "2i", 0.0152, 0.4974, 0.2865], ["Sb", "2i", 0.405, 0.7015, 0.9712], ["Sb", "2i", 0.4338, 0.7115, 0.5262], ["O", "2i", 0.2651, 0.6445, 0.7573], ["O", "2i", 0.2658, 0.4853, 0.4651], ["O", "2i", 0.2831, 0.4828, 0.0843], ["Br", "2i", 0.1507, 0.2003, 0.7874], ["Br", "2i", 0.2606, 0.1142, 0.2976]]}}, "notes_on_the_results": {"notes": ["DFT reaches this structure both by itself and after a learned potential has taken the relaxation's first steps. No distortion of lower symmetry was looked for, except any that an order of spins or orbitals brings, so the crystal may be unstable against one.", "Through its 3 O and 2 Br, Zn shares edges with 2 Sb, and corners with 6 Sb. Through its 3 O and 2 Br, each Sb shares edges with 1 Zn and 2 Sb, and corners with 3 Zn and 1 Sb (Sb–Br–Sb 86°).", "The strongest bonds, judged by their lengths, form layers, and the shortest contact between those is Sb–Br at 3.76 Å.", "The formation energy is relative to hcp Zn, rhombohedral Sb, O₂ molecules and solid Br₂.", "No moments survive from a start with parallel spins.", "The band gap is indirect, from a point near k = (0.46, 0.55, −0.18) to the zone-boundary point k = (0.5, 0, 0). The least direct gap lies at a point near k = (0.5, 0.14, 0.04). Here k is in the reciprocal axes of the conventional cell."]}, "run_times": {"relaxation_and_ground_state": ["The learned potential PET-MAD, first guess at the structure, which DFT may not use (16 atoms): 14 s on 4 vCPUs (AMD EPYC).", "Our DFT code, r²SCAN+rVV10 single point, 2 runs (16 atoms, spin-polarised): 8 s (32 k-points) and 12 s (36 k-points) on 16 vCPUs.", "Our DFT code, r²SCAN+rVV10 single point (16 atoms, 20 k-points): 12 s on 4 vCPUs (Intel Xeon).", "Our DFT code, r²SCAN+rVV10 relaxation, 4 runs (16 atoms): from 14 s (24 k-points, 8 steps) to 25 s (36 k-points, 12 steps) on 16 vCPUs (Intel Xeon), summing to 82 s.", "Our DFT code, r²SCAN+rVV10 single point with band energies, 4 runs (16 atoms, 36 k-points): from 5 s (bands at 30 k-points) to 11 s (bands at 15 k-points) on 16 vCPUs, summing to 35 s.", "Our DFT code, r²SCAN+rVV10+SOC single point with band energies (16 atoms, 20 k-points, bands at 14 k-points): 23 s on 16 vCPUs (Intel Xeon).", "Together these used 44 vCPU-minutes."]}}